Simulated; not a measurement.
{"formula": "BaZnNpO5", "space_group": "C2/c", "property": "refractive index and optical absorption", "method": {"name": "r²SCAN by independent particles, moved to HSE06's gap, without excitons, local fields, phonons or spin–orbit coupling", "program": "dft", "known_error": "We have no test on magnets, and in our tests on 54 other crystals with direct gaps over 1.2 eV, it missed the refractive index measured below the gap by 3% on average."}, "notes": ["In a magnet one shift for all transitions is crude, and those within an ion's own shell, which colour many such crystals, are missing. With Np, spin–orbit coupling could lower the edge by anything from almost nothing to about 1.2 eV, and no value from this spectrum is corrected for that. If p, d or f levels of Np form a band edge, spin–orbit coupling mixes them, which can brighten a weak or forbidden transition, though not one that parity forbids, and can shrink the spread between polarisations. r²SCAN misplaces the f levels of Np, so the transitions from or to them are unreliable.", "Spin–orbit coupling, which is left out, splits a partly filled f shell, and may change the gap and this spectrum markedly.", "The onsets share the error of HSE06's gap. We have no test on such magnets, and in our tests on four magnetic dioxides of actinides HSE06 missed the measured gap by 0.3 eV on average.", "The remaining notes are on the crystal's structure and ground state.", "A partly filled 5f shell has several states in r²SCAN, and a calculation can end in one that is up to 0.1 eV per atom above the lowest, with another gap and another ranking of the magnetic orders.", "The ground state's moments on neptunium are the spins alone, without the orbital moments that spin–orbit coupling brings. The real moments on neptunium, and their order, may be quite different, or they may vanish.", "r²SCAN puts the filled 5f levels of neptunium too high and the empty ones too low, so the real gap may be much wider than r²SCAN's, as it was by 1.5 to 2 eV in our tests of three dioxides.", "With spin–orbit coupling a gap in r²SCAN is usually too narrow, so it needn't be nearer the real one than the gap without.", "r²SCAN can choose the wrong magnetic order, or give one to a crystal that really has none."], "structure": {"cell": {"a": 7.244, "b": 9.771, "c": 7.991, "beta": 113.9}, "sites": [["Ba", "4e", 0, 0.333, 0.25], ["Zn", "4e", 0, 0.6912, 0.25], ["Np", "4a", 0, 0, 0], ["O", "4e", 0, 0.0655, 0.25], ["O", "8f", 0.091, 0.1959, 0.5951], ["O", "8f", 0.2077, 0.4398, 0.9074]], "relaxed_in": "r²SCAN", "starting_structure": "a calculated one from the Alexandria database"}, "values": {"refractive_index_at_long_wavelengths": 2.0, "electronic_permittivity": 4.01, "refractive_index_at_589_nm": 2.06, "refractive_index_at_589_nm_by_polarisation": {"at 17° from c": 2.0, "along b": 2.07, "at 41° from a": 2.1}, "birefringence_at_long_wavelengths": 0.091, "birefringence_at_589_nm": 0.096, "abbe_number": 25, "onset_of_direct_absorption_at_1_per_μm_eV": 4.35, "onset_above_band_gap_eV": 0.8, "onset_of_direct_absorption_at_10_per_μm_eV": 4.54, "direct_absorption_at_589_nm_per_μm": 0, "efficiency_of_an_ideal_solar_cell_0.5_μm_thick_by_direct_absorption_percent": 0.0}, "ground_state": {"method": "r²SCAN", "program": "dft", "energy_above_hull_meV_per_atom": 69, "magnetic_order": "antiferromagnetic"}, "notes_on_the_results": {"notes": ["Every transition is moved up by 1.76 eV, which makes the least direct gap 3.69 eV, as in HSE06. The band gap in HSE06 is 3.55 eV, and without phonons nothing is absorbed between the two.", "The transition across r²SCAN's least direct gap, at Γ, is forbidden or nearly so: its Kane energy 2|p|²/m is under 0.01 eV. No transition at that point up to 3.0 eV higher has a mean Kane energy of 1 eV.", "Direct absorption that is under 1 per μm, but can still matter in a thick piece, begins at the least direct gap of 3.69 eV.", "Some polarisation reaches 1 per μm at 4.28 eV, and at 4.42 eV all of them do, a spread of 0.14 eV. The first polarisation lies at 29° from a and the last at 57° from a, 85° apart.", "Up to 11 eV, the mean ε₂, smoothed by 0.1 eV, has peaks of 3.4 at 5.1 eV and 4.3 at 7.0 eV."]}, "run_times": {"this_property": ["HSE06 single point with band energies, 2 runs (16 atoms, 30 k-points, spin-polarised): 6.2 min (bands at 6 k-points) and 9.0 min (bands at 4 k-points) on 16 vCPUs (Intel Xeon).", "PBEsol+U single point, 2 runs (16 atoms, 12 k-points, spin-polarised): 20 to 23 s each on 4 vCPUs (Intel Xeon).", "PBEsol+U search for the lowest filling of the orbitals (16 atoms, 12 k-points, spin-polarised, light settings): 13 s on 4 vCPUs (Intel Xeon).", "r²SCAN single point with independent-particle optics, 2 runs (16 atoms, 180 k-points, spin-polarised): 59 s (1 k-point for the optics, 59 empty bands) and 24 min (88 empty bands, k·p interpolation between the k-points) on 16 vCPUs (Intel Xeon).", "Together these used 11 vCPU-hours."]}}